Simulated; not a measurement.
{"formula": "Ti2O3", "space_group": "Cc", "property": "magnetic ordering temperature, exchange couplings and magnons", "method": {"name": "r²SCAN linear response, with a classical Monte Carlo", "program": "The DFT code and UppASD 6.0.2"}, "notes": ["These values belong to the calculated collinear order, which may well not be the real one, and another order would have others.", "The spins are turned slightly, with all the electrons free to relax, and the energy is mapped on E = −Σ J e·e over pairs of unit vectors, so a positive J favours parallel spins.", "The response leaves out the U with which the crystal was relaxed.", "The Curie–Weiss temperature is much rougher than an ordering temperature, and can have the wrong sign where couplings compete.", "A coupling's neighbours are the number of such pairs that an atom of its first site has, on average.", "An element's sites are numbered as they come in the structure.", "The remaining notes are on the crystal's structure and ground state.", "r²SCAN+U can choose the wrong magnetic order, or give one to a crystal that really has none.", "A U can give moments to a compound with one d electron that really has none, as it does the metal SrVO₃, and VO₂, whose ions really pair.", "With a U, an order of the d orbitals can distort a crystal far more than it really does."], "caution": "Some of these results are doubtful; see the notes after them.", "structure": {"cell": {"a": 5.238, "b": 9.109, "c": 9.579, "beta": 91.09}, "sites": [["Ti", "4a", 0, 0.0042, 0], ["Ti", "4a", 0.0028, 0.3293, 0.4614], ["Ti", "4a", 0.0046, 0.3311, 0.7489], ["Ti", "4a", 0.0049, 0.3396, 0.0358], ["O", "4a", 0.1455, 0.1756, 0.6084], ["O", "4a", 0.1616, 0.4732, 0.6145], ["O", "4a", 0.1863, 0.1662, 0.1052], ["O", "4a", 0.3203, 0.3491, 0.8908], ["O", "4a", 0.3528, 0.0146, 0.393], ["O", "4a", 0.3604, 0.3143, 0.3821]], "relaxed_in": "r²SCAN+U (U = 1.4 eV on Ti)", "starting_structure": "a calculated one from the Materials Project"}, "values": {"neel_temperature_K": 130, "mean_field_temperature_K": 206, "curie_weiss_temperature_K": 1.8, "model_keeps_the_order": true, "magnon_bandwidth_meV": 195, "fastest_magnon_speed_km_per_s": 24, "slowest_magnon_speed_km_per_s": 19, "mean_spins_with_what_they_induce_μB": {"Ti1": 0.88, "Ti3": 0.76, "Ti4": 0.7, "Ti2": 0.69}, "chief_couplings": [{"pair": "Ti3–Ti4", "distance_Å": 2.75, "neighbours": 1, "spins": "opposed", "J_meV": -24.8}, {"pair": "Ti3–Ti2", "distance_Å": 2.75, "neighbours": 1, "spins": "opposed", "J_meV": -12.0}, {"pair": "Ti1–Ti4", "distance_Å": 3.02, "neighbours": 1, "spins": "parallel", "J_meV": 7.1}, {"pair": "Ti1–Ti4", "distance_Å": 3.05, "neighbours": 1, "spins": "parallel", "J_meV": 10.3}, {"pair": "Ti1–Ti2", "distance_Å": 3.03, "neighbours": 1, "spins": "opposed", "J_meV": -9.0}, {"pair": "Ti1–Ti2", "distance_Å": 3.06, "neighbours": 1, "spins": "opposed", "J_meV": 1.1}, {"pair": "Ti1–Ti2", "distance_Å": 3.06, "neighbours": 1, "spins": "opposed", "J_meV": -0.4}, {"pair": "Ti4–Ti2", "distance_Å": 3.12, "neighbours": 1, "spins": "opposed", "J_meV": -7.0}, {"pair": "Ti4–Ti2", "distance_Å": 3.12, "neighbours": 1, "spins": "opposed", "J_meV": 1.9}, {"pair": "Ti1–Ti3", "distance_Å": 3.87, "neighbours": 1, "spins": "parallel", "J_meV": 4.3}, {"pair": "Ti1–Ti3", "distance_Å": 3.87, "neighbours": 1, "spins": "parallel", "J_meV": 2.0}]}, "ground_state": {"method": "r²SCAN+U", "program": "dft", "energy_above_hull_meV_per_atom": 68, "magnetic_order": "antiferromagnetic", "kind_of_order_is_decided_in_this_method": false}, "notes_on_the_results": {"notes": ["In this calculation it is an insulator, with a gap of 0.14 eV. That is judged on a k-mesh, between whose points so narrow a gap may close.", "All of one atom's couplings add up to: Ti1 +36.7, Ti3 +61.1, Ti4 +60.1, Ti2 +47.8 meV. In such a sum each counts as positive where it favours this order. The model fades them out between 7 and 14 Å, and each sum is of the faded ones, though the chief couplings are given whole. Couplings that aren't listed change these sums markedly. In the model, parallel spins lie 27 meV per spin above this order, with the structure held.", "In the model this order is stable against every small turn, so no spiral, canting or other order lies lower.", "The magnons are from linear spin-wave theory without anisotropy. The highest magnons lie above this calculation's gap of about 0.14 eV, though the theory assumes that they lie far below the electrons' own excitations. So their bandwidth may be far too high.", "The response is on a k-mesh of 147 points, with a smearing of 0.05 eV. The DFT code warned that this smearing is too wide for a gap on that mesh, so the couplings may be far from those at 0 K.", "With the same couplings, quantum spins that all had one S would have mean-field and Curie–Weiss temperatures (S + 1)/S times as large as these classical ones. But the model's moments differ in size, and if the real spins do too, no such factor holds.", "The remaining notes are on the crystal's structure and ground state.", "The crystal's relaxation began in space group P-31c with 20 atoms in the primitive cell, and didn't keep that symmetry.", "The crystal lies 68 meV per atom above another structure of this formula, one from OQMD in space group Immm.", "Another structure of this formula, one from the Materials Project in space group C2/c, lies 56 meV per atom below the crystal.", "The magnetic order is undecided, since the lowest states are too close to rank with confidence."]}, "run_times": {"this_property": ["r²SCAN single point (20 atoms, 60 k-points, spin-polarised, light settings): 27 s on 16 vCPUs (Intel Xeon).", "r²SCAN single point with exchange couplings (20 atoms, 147 k-points, spin-polarised): 8.5 min on 16 vCPUs (Intel Xeon).", "UppASD, classical Heisenberg Monte Carlo temperature scan with the model's ground state and spin waves (8 spins and 1,568 couplings per cell, supercells of some thousands of spins): 4.1 min on 2 vCPUs (AMD EPYC).", "Together these used 2.5 vCPU-hours."]}}